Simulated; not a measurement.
{"title": "NH₂* + H* → NH₃(g), at two neighbouring top atoms (Ga–NH₂ and Ga–H) on otherwise H-covered GaN(0001), with one In atom in the nearest like top site that isn't bonded to the site", "sort": "recombinative desorption", "process": "epitaxy on GaN from the vapour, or its doping, pretreatment or contamination", "equation": "NH₂* + H* → NH₃(g)", "surface": "H-covered GaN(0001), with one In atom in the nearest like top site that isn't bonded to the site: the face that ends in Ga. Three top atoms in four bear H, except at the reacting site. The site is two neighbouring top atoms (Ga and Ga), of which the first bears NH₂ and the second H. In the equation, * marks a group on the surface.", "series": [{"series": "recombinative desorption, as a guest atom changes (reaction: NH₂* + H* → NH₃(g); crystal: GaN; face: (0001); cover of the other sites: H; at two neighbouring top atoms (Ga–NH₂ and Ga–H), with one top atom in four uncovered)", "what_changes": "a guest atom", "here": "with one In atom in the nearest like top site that isn't bonded to the site"}, {"series": "recombinative desorption, as the reaction changes (crystal: GaN; face: (0001); cover of the other sites: H; site: two neighbouring top atoms; a guest atom: with one In atom in the nearest like top site that isn't bonded to the site)", "what_changes": "the reaction", "here": "NH₂* + H* → NH₃(g), at two neighbouring top atoms (Ga–NH₂ and Ga–H), with one top atom in four uncovered"}], "method": {"slab": "The slab has 8 atomic layers, and was built at the bulk's r²SCAN+rVV10 lattice constants. Its lowest two layers are held, as is the underside's ending of H on three dangling bonds in four and BF₃ on the fourth. The top's reconstruction and cover were chosen, and weren't tested against others. For this record DFT relaxed all but the 45 held atoms of the slab's 128 (Ga₄₇InB₃N₄₉H₁₉F₉), in a periodic cell of 11.01 by 11.01 Å at 120° (1.05 nm²) that is 25 Å high.", "dft": "Plane-wave PAW DFT in our DFT code, with a cutoff of 570 eV (around which the plane waves fade out), a 2×2 mesh of k-points shifted from Γ by 0.5 and 0.5 of a step, Gaussian smearing of 0.02 eV and a dipole correction. Each gas is one molecule in a box, at the same cutoff. Structures were converged on r²SCAN+rVV10's own forces, to 0.03 eV/Å unless a doubt says otherwise, by our optimiser, in which a learned potential only chooses the next point. Each energy is then a single point with a search for lower electronic states, magnetic ones included. The values in HSE06-D3(BJ), rev-vdW-DF2, RPBE and ωB97M-V are such single points on r²SCAN+rVV10's structures, and not those methods' own minima or saddles. RPBE has no dispersion term, so can put a state that dispersion binds, as it does a large adsorbed molecule, far too high.", "search": "Paths were searched with the potential PET-MAD (PET-MAD-S 1.6, learned from r²SCAN without spin), with D3(BJ) added. From 1 choice of reacting atoms it relaxed 95 poses with the bonds half made, tried to climb from 1 of them to saddles, and drove the bonds from 10 other starts, and found 11 paths, repeats included. One of the lowest paths was then tried in DFT. Each saddle has a negative curvature in DFT, and was followed down on both sides. A lower path, or another reaction altogether, may exist.", "zero_point_terms": "They are harmonic, from the vibrations of 11 atoms at and around the reacting bonds, with all the others held. Each is for r²SCAN+rVV10's own states, and needn't suit a method whose value is between others."}, "known_errors": ["This sort of step missed our check against measurements. Against 6 measured barriers to the desorption of H₂ from Si, Ge and diamond, and of HCl and HBr from Ge, with zero-point terms added and the lowest of our mechanisms for each, r²SCAN+rVV10 was off by 0.33 eV on average (15% of their mean size), and too high in 4. On the same structures the error was 0.34 eV (15%) in HSE06-D3(BJ), 0.43 eV (19%) in rev-vdW-DF2, 0.49 eV (21%) in RPBE. Of 8 differences over 0.3 eV between those cases, r²SCAN+rVV10 had the right sign in 8, and was off by 0.63 eV (39%) on average. Most of the references rest on desorption peaks with an assumed prefactor, and are uncertain by about 15%. The largest misses, on diamond, are each for one mechanism. ", "In 94 random steps of this kind, a second search with two to four times the tries found a path more than 0.1 eV lower, or one with no barrier, in 6, where barriers averaged 1.0 eV. Six slower ones hadn't ended, and neither search can find a mechanism that wasn't among its routes.", "On our structures, mostly of non-metals, VASP's single points repeated 133 of r²SCAN+rVV10's barriers to 0.008 eV on average (1% of their mean size), and 159 reaction energies to 0.012 eV (1%). A finer k-mesh moved such values by under 0.01 eV on average (under 1%), and by 0.17 eV at most.", "Energies are electronic ones, extrapolated to no smearing, with no zero-point, thermal or entropy terms and no spin–orbit coupling. They hold for this slab and coverage, and the slab's size wasn't varied for this case."], "doubts": ["Some of these results are doubtful; see the notes after them."], "reacting_bonds": {"site_and_mechanism": "the two groups join and leave", "bonds_to_form": ["N126–H125"], "bonds_to_break": ["Ga3–H125"], "bonds_free_to_break_or_stay": ["Ga6–N126"]}, "outcome": "One saddle was found on the path. The path's largest rise is from the surface before the step to the products apart.", "values": [{"quantity": "barrier", "definition": "The energy of the saddle less that of the surface before the step. The path itself starts 0.33 eV above the latter, and no barrier between those two was calculated.", "eV": {"r²SCAN+rVV10": 1.67, "HSE06-D3(BJ)": 1.74, "rev-vdW-DF2": 1.49, "RPBE": 1.45, "ωB97M-V": 1.94}, "agreement": "The slab's 4 methods with dispersion span 0.45 eV, or 27% of r²SCAN+rVV10's value.", "zero_point_term_to_add_eV": {"r²SCAN+rVV10": -0.08}}, {"quantity": "reverse barrier", "definition": "The energy of the saddle less that of the path's end.", "eV": {"r²SCAN+rVV10": 0.43, "HSE06-D3(BJ)": 0.5, "rev-vdW-DF2": 0.46, "RPBE": 0.49, "ωB97M-V": 0.63}, "agreement": "The slab's 4 methods with dispersion span 0.20 eV, or 47% of r²SCAN+rVV10's value.", "zero_point_term_to_add_eV": {"r²SCAN+rVV10": -0.18}}, {"quantity": "largest rise", "definition": "Each method's own largest rise from one state to a later one, between the reactants and the products, among the states that it calculated. In r²SCAN+rVV10 it's from the surface before the step to the products apart.", "eV": {"r²SCAN+rVV10": 2.89, "HSE06-D3(BJ)": 2.98, "rev-vdW-DF2": 2.66, "RPBE": 2.06, "ωB97M-V": 3.14}, "agreement": "The slab's 4 methods with dispersion span 0.48 eV, or 17% of r²SCAN+rVV10's value.", "zero_point_term_to_add_eV": {"r²SCAN+rVV10": -0.03}}, {"quantity": "reaction energy", "definition": "The energy of the products apart less that of the surface before the step. It's negative where the step releases energy. The surface after is the lowest of 2 relaxed forms.", "eV": {"r²SCAN+rVV10": 2.89, "HSE06-D3(BJ)": 2.98, "rev-vdW-DF2": 2.66, "RPBE": 2.06, "ωB97M-V": 3.14}, "agreement": "The slab's 4 methods with dispersion agree on the sign, and span 0.48 eV, or 17% of r²SCAN+rVV10's value. RPBE, without dispersion, has the same sign as r²SCAN+rVV10.", "zero_point_term_to_add_eV": {"r²SCAN+rVV10": -0.03}}, {"quantity": "reaction energy before anything leaves", "definition": "The energy of the path's end less that of the surface before the step.", "eV": {"r²SCAN+rVV10": 1.24, "HSE06-D3(BJ)": 1.24, "rev-vdW-DF2": 1.02, "RPBE": 0.96, "ωB97M-V": 1.31}, "agreement": "The slab's 4 methods with dispersion agree on the sign, and span 0.29 eV, or 23% of r²SCAN+rVV10's value. RPBE, without dispersion, has the same sign as r²SCAN+rVV10.", "zero_point_term_to_add_eV": {"r²SCAN+rVV10": 0.09}}, {"quantity": "desorption energy of what leaves", "definition": "The energy of the products apart less that of the path's end. It includes the surface's relaxation afterwards, and no barrier to it was searched for.", "eV": {"r²SCAN+rVV10": 1.64, "HSE06-D3(BJ)": 1.73, "rev-vdW-DF2": 1.64, "RPBE": 1.1, "ωB97M-V": 1.84}, "agreement": "The slab's 4 methods with dispersion agree on the sign, and span 0.20 eV, or 12% of r²SCAN+rVV10's value. RPBE, without dispersion, has the same sign as r²SCAN+rVV10.", "zero_point_term_to_add_eV": {"r²SCAN+rVV10": -0.12}}], "rate_constants": {"about": "log₁₀ of rates in s⁻¹ over one saddle at one site, by harmonic transition-state theory. Each takes its method's energies, and r²SCAN+rVV10's quantum vibrations of the atoms that the zero-point terms cover, with those under 50 cm⁻¹ raised to that. The spread is that of the methods with dispersion. It isn't the whole error, since tunnelling, other paths, anharmonic motion and the other atoms' entropy are left out. None is given where a barrier is too low for the theory, or from a molecule that the method binds by under 3kT. They haven't been checked against measurements, and aren't rates of growth or etching.", "tables": [{"of": "From the surface before the step over the saddle. The products lie above this saddle, so the whole step can be far slower.", "rates": [{"celsius": 700, "log10_per_second": {"r²SCAN+rVV10": 5.2, "HSE06-D3(BJ)": 4.9, "rev-vdW-DF2": 6.2, "RPBE": 6.4, "ωB97M-V": 3.8}, "spread_in_decades": 2.4}, {"celsius": 900, "log10_per_second": {"r²SCAN+rVV10": 6.7, "HSE06-D3(BJ)": 6.4, "rev-vdW-DF2": 7.5, "RPBE": 7.7, "ωB97M-V": 5.5}, "spread_in_decades": 2.0}, {"celsius": 1100, "log10_per_second": {"r²SCAN+rVV10": 7.7, "HSE06-D3(BJ)": 7.5, "rev-vdW-DF2": 8.4, "RPBE": 8.6, "ωB97M-V": 6.7}, "spread_in_decades": 1.7}]}, {"of": "Backwards from the path's end over the saddle. The molecule can desorb instead, so this doesn't rank gases by how readily they react.", "rates": [{"celsius": 700, "log10_per_second": {"r²SCAN+rVV10": 11.1, "HSE06-D3(BJ)": 10.7, "rev-vdW-DF2": 10.9, "RPBE": 10.8, "ωB97M-V": 10.0}, "spread_in_decades": 1.1}, {"celsius": 900, "log10_per_second": {"r²SCAN+rVV10": 11.4, "HSE06-D3(BJ)": 11.1, "rev-vdW-DF2": 11.2, "RPBE": 11.1, "ωB97M-V": 10.5}, "spread_in_decades": 0.9}, {"celsius": 1100, "log10_per_second": {"r²SCAN+rVV10": 11.6, "HSE06-D3(BJ)": 11.3, "rev-vdW-DF2": 11.5, "RPBE": 11.4, "ωB97M-V": 10.8}, "spread_in_decades": 0.8}]}]}, "states": {"about": "All of these are r²SCAN+rVV10's, unless a key names another method. An atom's number is its place in the cell, and a bonded neighbour is any atom within about 1.3 times the sum of the covalent radii, which at a saddle can be a mere contact. Energies count from the surface before the step, with any arriving gas far away. An imaginary wavenumber is from DFT's curvature along a direction that the optimiser's model gave, so its size is a lower limit. Stiff vibrations are the harmonic ones above 1300 cm⁻¹, of the atoms around the reacting bonds alone. Atoms' moments are Hirshfeld's. A slab's gap and edges are those of the whole thin slab at its k-points, surface states and underside included, so they aren't the material's own. Those points omit Γ, so they can overstate even the slab's gap, and serve only to compare states. Where a molecule has no bound empty level, its LUMO is a state of its box. The dipole is the whole cell's, and is positive where its positive end is on top.", "in_order": [{"state": "the surface before the step", "is": "a minimum", "energy_eV": 0.0, "lengths_Å": {"N126–H125": 4.05, "Ga3–H125": 1.55, "Ga6–N126": 2.07}, "stiff_vibrations_per_cm": [1542, 1956, 3430, 3525], "bonded_neighbours_Å": {"Ga3": "H125 1.55, N17 1.96, N13 1.97, N15 1.97", "Ga6": "N17 1.92, N20 1.92, N16 1.96, N126 2.07", "H125": "Ga3 1.55", "N126": "H128 1.02, H127 1.02, Ga6 2.07, Ga10 2.09"}, "bader_charges_e": {"Ga3": 1.5, "Ga6": 1.66, "H125": -0.39, "N126": -1.3}, "gap_eV": {"r²SCAN+rVV10": 3.18, "HSE06-D3(BJ)": 4.07}, "band_edges_from_the_vacuum_eV": {"r²SCAN+rVV10": {"highest_filled": -6.51, "lowest_empty": -3.34}, "HSE06-D3(BJ)": {"highest_filled": -7.03, "lowest_empty": -2.96}}, "dipole_e_Å": 0.99}, {"state": "the path's start", "is": "a minimum", "energy_eV": 0.33, "lengths_Å": {"N126–H125": 3.05, "Ga3–H125": 1.55, "Ga6–N126": 1.85}, "other_bonds_since_the_reactants": "Ga10–N126 parted"}, {"state": "the saddle", "is": "a saddle", "energy_eV": 1.67, "lengths_Å": {"N126–H125": 1.41, "Ga3–H125": 1.82, "Ga6–N126": 1.94}, "angles_deg": {"Ga3–H125–N126": 140, "Ga6–N126–H125": 95}, "imaginary_wavenumber_per_cm": 1206, "stiff_vibrations_per_cm": [1552, 3465, 3561], "bonded_neighbours_Å": {"Ga3": "H125 1.82, N15 2.06, N13 2.06, N17 2.07", "Ga6": "N17 1.91, N16 1.93, N126 1.94, N20 1.96", "H125": "Ga3 1.82", "N126": "H128 1.02, H127 1.02, Ga6 1.94"}, "bader_charges_e": {"Ga3": 0.96, "Ga6": 1.69, "H125": 0.12, "N126": -1.21}, "gap_eV": {"r²SCAN+rVV10": 1.5, "HSE06-D3(BJ)": 2.12}, "dipole_e_Å": 0.98, "other_bonds_since_the_reactants": "Ga10–N126 parted"}, {"state": "the path's end", "is": "a minimum", "energy_eV": 1.24, "lengths_Å": {"N126–H125": 1.03, "Ga3–H125": 2.66, "Ga6–N126": 2.04}, "stiff_vibrations_per_cm": [1611, 1625, 3159, 3444, 3539], "bonded_neighbours_Å": {"Ga3": "N13 2.13, N15 2.13, N17 2.14", "Ga6": "N17 1.88, N16 1.92, N20 1.94, N126 2.04", "H125": "N126 1.03", "N126": "H128 1.02, H127 1.02, H125 1.03, Ga6 2.04"}, "bader_charges_e": {"Ga3": 0.64, "Ga6": 1.68, "H125": 0.43, "N126": -1.19}, "gap_eV": {"r²SCAN+rVV10": 1.25, "HSE06-D3(BJ)": 1.79}, "dipole_e_Å": 1.12, "other_bonds_since_the_reactants": "Ga10–N126 parted"}, {"state": "the surface after the step", "is": "a minimum", "bonded_neighbours_Å": {"Ga3": "N17 1.97, N13 1.99, N15 2.00", "Ga6": "N17 1.96, N16 1.97, N20 2.01"}, "bader_charges_e": {"Ga3": 1.12, "Ga6": 1.12}, "moments_muB": {"cell": 0.0, "Ga3": -0.52, "Ga6": 0.51}, "gap_eV": {"r²SCAN+rVV10": 1.34, "HSE06-D3(BJ)": 1.83}, "band_edges_from_the_vacuum_eV": {"r²SCAN+rVV10": {"highest_filled": -5.23, "lowest_empty": -3.89}, "HSE06-D3(BJ)": {"highest_filled": -5.4, "lowest_empty": -3.57}}, "dipole_e_Å": 0.72}, {"state": "the leaving gas", "is": "a molecule of NH₃", "lengths_Å": {"N126–H125": 1.01}, "stiff_vibrations_per_cm": [1669, 1670, 3473, 3591, 3593], "bonded_neighbours_Å": {"H125": "N126 1.01", "N126": "H127 1.01, H128 1.01, H125 1.01"}, "bader_charges_e": {"H125": 0.35, "N126": -1.05}, "homo_lumo_gap_eV": {"r²SCAN+rVV10": 6.23, "HSE06-D3(BJ)": 6.76}}]}, "structures": {"about": "Positions in Å of the reacting groups and the atoms that hold them, with the vacuum along +z. The slab is periodic in its plane, so two bonded atoms may be printed a cell apart. The minima and saddles are r²SCAN+rVV10's.", "the path's start": "Ga3 0.91 1.61 16.52; Ga6 3.60 3.17 16.48; N13 1.79 0.00 15.77; N15 -0.92 1.57 15.75; N16 4.53 1.61 15.74; N17 1.80 3.18 15.76; N20 4.60 4.74 15.77; H125 0.82 1.59 18.07; N126 3.57 2.88 18.31; H127 4.39 3.13 18.85; H128 2.75 3.21 18.80", "the saddle": "Ga3 0.95 1.61 16.72; Ga6 3.58 3.18 16.39; N13 1.77 -0.02 15.75; N15 -0.89 1.56 15.80; N16 4.51 1.60 15.77; N17 1.79 3.21 15.71; N20 4.60 4.74 15.79; H125 2.06 2.12 18.07; N126 3.23 2.89 18.28; H127 3.94 2.41 18.83; H128 2.90 3.69 18.81", "the path's end": "Ga3 0.94 1.59 16.85; Ga6 3.59 3.20 16.31; N13 1.77 -0.03 15.75; N15 -0.90 1.56 15.79; N16 4.51 1.60 15.78; N17 1.80 3.21 15.74; N20 4.61 4.75 15.77; H125 2.71 2.61 18.56; N126 3.54 3.18 18.35; H127 4.37 2.76 18.77; H128 3.41 4.09 18.78"}, "notes_on_the_results": {"doubts": ["As relaxed, the surface differs from the surface as it was built and described: it has gained 1 Ga–N bond.", "The search met a form of the surface 0.33 eV below the one that it began from, and energies count from the lower. A state that doesn't share that form may be too high by about as much."]}, "run_times": ["relaxations with the learned potential PET-MAD and D3(BJ) (128 atoms): 121 s on 8 vCPUs (AMD EPYC).", "search for the step's paths with the learned potential PET-MAD and D3(BJ) (128 atoms): 1,100 s on 16 vCPUs (AMD EPYC).", "r²SCAN+rVV10 relaxation in our DFT code, with the learned potential PET-MAD choosing the steps, 5 runs (124 to 128 atoms): 149 to 867 s each on 16 vCPUs (Intel Xeon).", "r²SCAN+rVV10 single point in our DFT code, with a search for lower electronic states, 9 runs (124 to 128 atoms): 143 to 518 s each on 16 vCPUs (AMD EPYC, AMD EPYC 9R45, Intel Xeon).", "r²SCAN+rVV10 search for saddles and their ends in our DFT code, with the learned potential PET-MAD choosing the steps (128 atoms): 1,146 s on 16 vCPUs (AMD EPYC).", "r²SCAN+rVV10 relaxation of a molecule in our DFT code, with the learned potential PET-MAD choosing the steps (4 atoms): 31 s on 8 vCPUs (AMD EPYC).", "r²SCAN+rVV10 single point of a molecule in our DFT code, with a search for lower electronic states (4 atoms): 18 s on 8 vCPUs (AMD EPYC).", "rev-vdW-DF2 single point of a molecule in our DFT code, with a search for lower electronic states (4 atoms): 35 s on 8 vCPUs (AMD EPYC).", "RPBE single point of a molecule in our DFT code, with a search for lower electronic states (4 atoms): 14 s on 8 vCPUs (AMD EPYC).", "HSE06-D3(BJ) single point of a molecule in our DFT code, with a search for lower electronic states (4 atoms): 23 s on 8 vCPUs (AMD EPYC).", "ωB97M-V single point of a molecule in our DFT code, with a search for lower electronic states (4 atoms): 51 s on 8 vCPUs (AMD EPYC).", "rev-vdW-DF2 single point in our DFT code, with a search for lower electronic states (128 atoms): 258 s on 16 vCPUs (Intel Xeon).", "RPBE single point in our DFT code, with a search for lower electronic states (128 atoms): 110 s on 16 vCPUs (AMD EPYC).", "HSE06-D3(BJ) single point in our DFT code, with a search for lower electronic states (128 atoms): 26 s on one H100.", "ωB97M-V single point in our DFT code, with a search for lower electronic states (128 atoms): 75 s on one H100.", "rev-vdW-DF2 single points on 3 structures in our DFT code, with a search for lower electronic states (128 atoms): 666 s on 16 vCPUs (Intel Xeon).", "RPBE single points on 3 structures in our DFT code, with a search for lower electronic states (128 atoms): 574 s on 16 vCPUs (Intel Xeon).", "HSE06-D3(BJ) single points on 3 structures in our DFT code, with a search for lower electronic states (128 atoms): 4,896 s on 32 vCPUs (Intel Xeon).", "ωB97M-V single points on 3 structures in our DFT code, with a search for lower electronic states (128 atoms): 15,274 s on 32 vCPUs (Intel Xeon).", "r²SCAN+rVV10 force constants by finite differences in our DFT code, 4 runs (124 to 128 atoms): 1,012 to 1,969 s each on 16 vCPUs (AMD EPYC, Intel Xeon).", "r²SCAN+rVV10 force constants by finite differences in our DFT code (4 atoms): 98 s on 8 vCPUs (AMD EPYC)."]}